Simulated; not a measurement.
{"formula": "Zr2Ni2GaBi", "space_group": "I-42d", "property": "effective masses", "method": {"name": "r²SCAN without spin–orbit coupling or phonons, as the bare bands' conductivity masses, averaged over each edge's carriers at 300 K", "program": "The DFT code and BoltzTraP2 26.3.1", "known_error": "We have no test on the edges of a gap that may lie between d levels, whose masses depend strongly on the functional."}, "notes": ["A carrier's mass is the harmonic mean over directions.", "The distance to the next band is the least at one k-point, among the states within 0.1 eV of the edge.", "The remaining notes are on the crystal's structure and ground state.", "In an intermetallic compound, boride, carbide or silicide of a transition metal, the gap in r²SCAN can be too wide as well as too narrow."], "values": {"electron_mass_mₑ": 0.67, "electron_masses_by_direction_mₑ": {"in the ab plane": 0.59, "along c": 0.94}, "electron_density_of_states_mass_mₑ": 1.2, "effective_density_of_conduction_states_at_300_K_per_cm3": 3.1e+19, "conduction_bottom_at": "Γ", "distance_to_the_next_conduction_band_eV": 0.0, "hole_mass_mₑ": 1.1, "hole_masses_by_direction_mₑ": {"in the ab plane": 1.1, "along c": 1.1}, "hole_density_of_states_mass_mₑ": 3.4, "effective_density_of_valence_states_at_300_K_per_cm3": 1.6e+20, "valence_top_at": "Γ", "distance_to_the_next_valence_band_eV": 0.0}, "structure": {"cell": {"a": 6.074, "c": 12.105}, "sites": [["Zr", "8c", 0, 0, 0.2413], ["Ni", "8d", 0.2399, 0.25, 0.125], ["Ga", "4a", 0, 0, 0], ["Bi", "4b", 0, 0, 0.5]], "relaxed_in": "r²SCAN", "starting_structure": "a calculated one from the Open Quantum Materials Database"}, "ground_state": {"method": "r²SCAN", "program": "dft", "energy_above_hull_meV_per_atom": 0, "magnetic_order": "none"}, "run_times": {"this_property": ["r²SCAN single point with band energies (12 atoms, 5×5×5 k-mesh, bands at 30 k-points): 29 s on 4 vCPUs (AMD EPYC).", "r²SCAN single point with band energies, 5 runs (12 atoms, 5×5×5 k-mesh): from 21 s (bands at 170 k-points) to 31 s (bands at 320 k-points) on 16 vCPUs (AMD EPYC), summing to 2.1 min.", "BoltzTraP2, band interpolation and Boltzmann transport (12 atoms, 9 bands, 680 irreducible k-points): 27 s on 4 vCPUs (AMD EPYC).", "Together these used 38 vCPU-minutes."]}}